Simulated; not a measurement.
{"formula": "CO2", "space_group": "R-3c", "property": "orbital make-up of the electronic states", "method": {"name": "r²SCAN+rVV10, with Löwdin's projections of the states", "program": "our DFT code", "known_error": "In our tests on 61 crystals, our DFT code and VASP agreed within 0.05 eV on a centre and 1 point on a share nine times in ten, but another choice of orbitals often changes a share by 10 to 60% of itself, and typically moves a centre by 0.1 eV, or by 0.3 for an early metal's d and 0.7 for a metal's p."}, "notes": ["Our DFT code projects the states on free atoms' orbitals, made orthogonal by Löwdin's method, and our own script averages over energy, so counts and shares are approximate.", "A shell's centre is the mean energy of the middle 80% of its filled states, over all its element's atoms, and its marks are the means around their 10% and 90% points. Its count includes its share of the bonds, so a formally empty shell has one too.", "What a shell has below the lowest energy that is counted, as in the 2s bands of N, O and F, is left out, so its count can be short.", "Energies are from the valence-band top, and states are counted down to −12 eV. A shell may have gaps between its marks, so its centre is a mean and needn't be a level. Weight in a distant band can pull a mark far out, and the centre too.", "The shares of the highest filled and the lowest empty state are means over any states that are degenerate with them. Those within 0.3 eV can differ, since a flatter band nearby can outweigh that state.", "The remaining notes are on the crystal's structure and ground state.", "In a crystal of molecules, the gap in r²SCAN+rVV10 was typically 35 to 45% narrower than by G₀W₀ in our tests."], "caution": "Some of these results are doubtful; see the notes after them.", "values": {"filled_shells": {"C 2p": {"electrons_per_atom": 1.7, "centre_eV": -4.25, "lower_mark_eV": -5.1, "upper_mark_eV": -3.7}, "O 2p": {"electrons_per_atom": 4.5, "centre_eV": -2.77, "lower_mark_eV": -5.6, "upper_mark_eV": -0.3}}, "shares_within_0.3_eV_of_the_valence_band_top_percent": {"O 2p": 99, "the rest": 1}, "shares_within_0.3_eV_of_the_conduction_band_bottom_percent": {"O 2p": 9, "C 2p": 1, "the rest": 89}, "shares_of_the_highest_filled_state_percent": {"O 2p": 99, "the rest": 1}, "shares_of_the_lowest_empty_state_percent": {"O 2p": 9, "the rest": 91}}, "structure": {"cell": {"a": 9.672, "c": 11.963}, "sites": [["C", "6b", 0, 0, 0], ["C", "18e", 0.253, 0, 0.25], ["O", "12c", 0, 0, 0.097], ["O", "36f", 0.0168, 0.4775, 0.8785]], "relaxed_in": "r²SCAN+rVV10", "starting_structure": "a calculated one from the Materials Project"}, "ground_state": {"method": "r²SCAN+rVV10", "program": "our DFT code", "energy_above_hull_meV_per_atom": 10, "magnetic_order": "none"}, "notes_on_the_results": {"notes": ["The rest of the states lies in shells that aren't named, such as most elements' outer s, or in no orbital, as between the atoms. At the conduction-band bottom it is so large that the named shells are a poor description.", "The remaining notes are on the crystal's structure and ground state.", "The crystal lies 10 meV per atom above another structure of this formula, a measured one (COD 9007643) in space group Pa-3."]}, "run_times": {"this_property": ["Our DFT code, r²SCAN+rVV10 single point with density of states (24 atoms, 4×4×4 k-mesh, 8×8×8 k-mesh for the density of states): 21 s on 16 vCPUs (Intel Xeon)."]}}